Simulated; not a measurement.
{"material": "amorphous In₆₁Sn₃₄Si₅ oxide", "family": "amorphous oxide semiconductors", "design": {"base": "In", "second": "Sn", "second_percent": 34, "third": "Si", "third_percent": 5, "fourth": null, "fourth_percent": 0}, "nominal_atomic_percent": {"In": 22.63, "O": 62.89, "Si": 1.86, "Sn": 12.62}, "method": "One cell of this glass, which learned potentials quenched from the melt and DFT then relaxed. One cell's values scatter about the glass's. Springs kept the hot anions from pairing. So fast a quench leaves more disorder than a real glass has, and the composition may really crystallise or unmix. VASP then calculated the cells in r²SCAN+rVV10 at one k-point, without spin. A cell counts as relaxed if no force is over 0.15 eV/Å. A learned potential proposes how the ions follow a strain or a field, and directions in which it slides are pinned. That can leave one cell's modulus a fifth too high. The moduli are Voigt's averages, an upper bound. Neighbours are counted within 1.32 times the cation's usual distance to its three nearest anions, and their means are over the cations. The mean bond length averages each kind of bond's median. The formation energy is from the elements' crystals and molecules, whose runs had their own cutoff and k-meshes, with no correction. The electrons' responses are plain r²SCAN's. ε∞ is from our DFT code, by perturbation theory on a 3×3×3 mesh, with the cells as VASP had relaxed them. The ions' part of κ is VASP's, with Born charges from a finite field at one k-point. The spectrum is VASP's, of independent electrons on a 3×3×3 mesh, with the empty bands raised by HSE06's shift. Tauc's line is fitted where α is 30,000 to 200,000 per cm, and no gap is given where it ends well below the cells' lowest transitions. The index is at 633 nm, from our DFT code's ε∞, with that spectrum's dispersion.", "check_against_measurements": {"summary": "Against measurements on dense films and bulk glasses of oxides and oxynitrides, this method's mean error, and its root-mean-square error in a change, were: density 1% low and 5% (45 cases); Young's modulus 18% low and 21% (29 cases); index 1% high and 3% (34 cases); dielectric constant κ 3% low and 37% (76 cases); Tauc gap 13% low and 23% (31 cases, and 1 with no value). Over amorphous materials of all sorts, they were 1% high and 2% for 50 bond lengths, and 1% high and 13% for 53 coordination numbers. No formation energy or thermal conductivity was compared. Those cases had ε∞ from VASP's finite field at one k-point, so the index and κ with our DFT code's ε∞ haven't been compared with measurements.", "properties": {"density": {"bar": "met", "least_change_taken_as_resolved": "12%"}, "Young's modulus": {"bar": "missed, with an error in a change of 21% (23% among films), against a bar of 11% and 64% for predicting no change", "least_change_taken_as_resolved": "26%"}, "refractive index": {"bar": "missed, with an error in a change of 4.1% among films, against a bar of 3.5% and 19% for predicting no change", "least_change_taken_as_resolved": "7%"}, "dielectric constant κ": {"bar": "missed, with an error in a change of 37% (45% among films), against a bar of 15% and 90% for predicting no change", "least_change_taken_as_resolved": "57%"}, "mean bond length": {"bar": "missed, with an error in a change of 2.7% among films, against a bar of 2% and 22% for predicting no change", "least_change_taken_as_resolved": "4%"}, "mean coordination number": {"bar": "missed, with an error in a change of 13% (15% among films), against a bar of 10% and 69% for predicting no change", "least_change_taken_as_resolved": "17%"}}}, "atoms_in_the_cell": {"In": 22, "O": 63, "Si": 2, "Sn": 13}, "density_g_per_cm3": 6.755, "youngs_modulus_gpa": 109.975, "mean_coordination": 5.757, "mean_bond_length_angstrom": 2.114, "formation_energy_ev_per_atom": -1.854, "static_dielectric_constant": 17.716, "refractive_index": 2.178, "bulk_modulus_gpa": 118.893, "shear_modulus_gpa": 40.858, "electronic_dielectric_constant": 4.44, "hse06_gap_between_levels_at_gamma_ev": 2.03, "failures": [], "structure_from_the_learned_potential": {"cubic_cell_side_angstrom": 10.808, "positions_angstrom": {"In": [[10.085, 9.779, 3.087], [1.508, 0.75, 10.397], [9.944, 6.94, 4.98], [4.441, 7.556, 5.711], [7.279, 8.256, 3.938], [7.123, 0.909, 7.727], [10.404, 6.332, 9.359], [7.48, 0.292, 1.238], [7.133, 4.487, 8.946], [7.799, 4.224, 1.831], [3.497, 0.286, 6.696], [7.995, 1.474, 4.312], [1.702, 5.981, 7.022], [4.402, 6.83, 9.104], [1.987, 5.252, 3.975], [4.631, 10.29, 9.714], [4.2, 3.935, 7.325], [9.375, 2.768, 10.165], [9.958, 6.209, 2.0], [1.758, 8.285, 0.723], [3.051, 0.819, 2.386], [2.028, 8.947, 4.482]], "O": [[5.219, 0.228, 7.82], [3.674, 10.709, 4.329], [6.507, 3.923, 3.327], [6.112, 6.688, 4.812], [5.072, 4.626, 0.796], [6.445, 6.393, 9.501], [3.257, 2.157, 10.385], [8.772, 7.678, 9.194], [8.611, 5.463, 3.765], [5.419, 8.571, 10.633], [2.939, 2.371, 3.933], [2.757, 8.031, 9.566], [10.765, 9.181, 5.094], [3.031, 2.244, 7.018], [9.157, 0.744, 10.643], [3.554, 6.874, 1.132], [10.66, 10.29, 7.961], [0.55, 6.531, 3.414], [3.843, 4.971, 3.087], [2.846, 9.102, 6.615], [2.684, 10.705, 8.847], [2.306, 4.581, 1.06], [3.771, 4.713, 9.328], [8.4, 0.428, 6.071], [5.503, 8.087, 7.586], [0.537, 9.62, 10.265], [8.377, 8.001, 5.88], [10.224, 0.969, 4.002], [6.005, 0.824, 10.62], [4.674, 2.145, 1.925], [5.501, 10.307, 2.465], [5.903, 9.458, 5.025], [5.663, 3.03, 8.675], [10.718, 2.311, 6.61], [10.473, 5.38, 6.305], [7.726, 9.817, 8.434], [6.395, 7.578, 2.06], [3.872, 6.085, 7.196], [8.372, 2.477, 8.223], [0.485, 7.53, 7.815], [2.349, 4.361, 5.834], [9.999, 3.907, 1.26], [3.3, 9.986, 0.884], [1.134, 5.039, 8.806], [1.133, 1.302, 1.628], [5.298, 3.909, 5.554], [8.159, 3.276, 5.49], [1.524, 0.488, 5.657], [2.292, 6.978, 5.258], [0.585, 3.536, 3.966], [7.555, 5.473, 7.042], [8.31, 9.21, 0.489], [0.617, 2.506, 9.812], [1.226, 9.355, 2.517], [9.285, 4.608, 8.967], [8.331, 5.956, 0.724], [7.291, 3.324, 0.001], [3.815, 8.178, 3.584], [0.259, 6.924, 0.399], [8.038, 10.361, 3.15], [8.458, 2.118, 2.334], [5.857, 1.299, 4.417], [9.174, 7.918, 3.107]], "Si": [[5.29, 10.593, 4.074], [3.739, 5.257, 1.463]], "Sn": [[2.117, 3.845, 10.028], [7.044, 4.948, 5.041], [10.381, 0.197, 6.088], [5.204, 2.731, 10.752], [1.581, 9.093, 8.286], [7.24, 7.535, 0.2], [9.357, 9.786, 9.605], [10.553, 2.441, 2.559], [4.643, 8.53, 1.813], [4.77, 3.112, 3.741], [1.628, 2.532, 5.524], [7.439, 7.776, 7.591], [9.414, 3.81, 6.968]]}}, "structure_relaxed_by_dft": {"cubic_cell_side_angstrom": 10.806, "positions_angstrom": {"In": [[10.075, 9.786, 3.069], [1.521, 0.735, 10.403], [9.97, 6.953, 4.98], [4.439, 7.567, 5.721], [7.287, 8.24, 3.935], [7.13, 0.903, 7.72], [10.396, 6.321, 9.36], [7.469, 0.29, 1.239], [7.12, 4.503, 8.96], [7.78, 4.226, 1.824], [3.504, 0.29, 6.687], [7.994, 1.493, 4.313], [1.698, 5.977, 7.025], [4.392, 6.829, 9.109], [1.995, 5.264, 3.976], [4.634, 10.285, 9.699], [4.199, 3.94, 7.327], [9.373, 2.762, 10.171], [9.953, 6.202, 1.998], [1.745, 8.286, 0.726], [3.055, 0.821, 2.386], [2.026, 8.958, 4.473]], "O": [[5.224, 0.234, 7.815], [3.674, 10.702, 4.323], [6.521, 3.912, 3.344], [6.093, 6.687, 4.797], [5.083, 4.617, 0.799], [6.415, 6.383, 9.54], [3.263, 2.148, 10.374], [8.762, 7.67, 9.193], [8.608, 5.478, 3.776], [5.418, 8.58, 10.635], [2.947, 2.366, 3.936], [2.742, 8.021, 9.563], [10.759, 9.18, 5.081], [3.04, 2.244, 7.013], [9.153, 0.738, 10.651], [3.553, 6.866, 1.124], [10.658, 10.277, 7.948], [0.562, 6.535, 3.393], [3.849, 4.963, 3.086], [2.859, 9.096, 6.614], [2.684, 10.702, 8.835], [2.312, 4.56, 1.06], [3.755, 4.72, 9.327], [8.401, 0.436, 6.064], [5.506, 8.091, 7.597], [0.528, 9.611, 10.262], [8.383, 8.005, 5.869], [10.228, 0.973, 3.997], [6.003, 0.814, 10.615], [4.687, 2.144, 1.927], [5.5, 10.301, 2.461], [5.897, 9.441, 5.023], [5.661, 3.04, 8.682], [10.73, 2.303, 6.606], [10.455, 5.385, 6.319], [7.734, 9.815, 8.422], [6.395, 7.581, 2.06], [3.866, 6.093, 7.193], [8.386, 2.454, 8.232], [0.474, 7.524, 7.821], [2.348, 4.364, 5.834], [10.009, 3.919, 1.256], [3.292, 9.995, 0.874], [1.11, 5.001, 8.788], [1.143, 1.321, 1.626], [5.302, 3.907, 5.562], [8.16, 3.292, 5.514], [1.53, 0.48, 5.647], [2.26, 6.991, 5.261], [0.589, 3.537, 3.969], [7.505, 5.522, 7.062], [8.309, 9.21, 0.489], [0.615, 2.482, 9.809], [1.228, 9.374, 2.51], [9.267, 4.608, 8.964], [8.326, 5.952, 0.716], [7.291, 3.309, 0.005], [3.804, 8.168, 3.575], [0.265, 6.907, 0.399], [8.027, 10.371, 3.152], [8.459, 2.132, 2.335], [5.855, 1.296, 4.422], [9.178, 7.921, 3.088]], "Si": [[5.294, 10.586, 4.074], [3.745, 5.249, 1.46]], "Sn": [[2.11, 3.831, 10.021], [7.046, 4.961, 5.054], [10.382, 0.194, 6.078], [5.209, 2.719, 10.75], [1.583, 9.086, 8.275], [7.239, 7.539, 0.202], [9.357, 9.789, 9.6], [10.555, 2.45, 2.557], [4.639, 8.526, 1.809], [4.775, 3.115, 3.746], [1.637, 2.53, 5.517], [7.441, 7.767, 7.579], [9.433, 3.792, 6.985]]}}, "run_times": ["r²SCAN response to a field in our DFT code, 4 runs (97 to 102 atoms): 29 to 35 s each on one H100."]}